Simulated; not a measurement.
{"material": "amorphous SiO₂/largely crystalline HfO₂ with an oxide layer of 75% Yb and 25% Ba", "family": "dipole layers between amorphous silica and largely crystalline hafnia", "design": {"dopant": "Ba", "codopant": "Yb", "share": 75}, "added_cations_1e14_per_cm2": {"Ba": 1.81, "Yb": 5.44}, "method": "Learned potentials made this structure. NEP89 quenched the two films, and PET-MAD relaxed them, and then, with every mass set to 25 u, melted the middle of the stack at 5000 K, held it at 3200 K for 4.5 ps, cooled it to 1400 K in 9 ps and then to 100 K, and relaxed it. r²SCAN in VASP at 420 eV (PAW, Γ point, dipole correction) then relaxed it for up to 12 steps, towards 0.12 eV/Å. Atoms tagged 0 stayed where the potentials put them, and those tagged 2 moved as one body. A threshold shift is the vacuum step of a blank, which is the same stack with a layer of HfO₂, less this stack's. The learned potential is poor for open 4f shells, so it melted Lu in place of Yb, and only the DFT relaxation tells the two apart. There Yb is trivalent, with its 4f electrons held in the core, so their levels are left out of the gap. Our DFT code has no PAW file of Eu, Gd or Yb with 4f in the core, so VASP calculated these cells. The undoped ones are our DFT code's.", "check_against_measurements": "This method missed its check: for six elements, differences between mean shifts were 0.32 V off, where 0.25 was allowed and predicting no change gives 0.44. That supports a large change's direction, and not its size. The other quantities are unchecked. No measured shift was compared for Ba. No measured shift was compared for Yb.", "limits": "There is no silicon channel, gate metal or fixed charge, and the layer was put at the interface by hand. The potentials have no explicit long-range electrostatics. PET-MAD's energies favour large dipoles more than r²SCAN's do, so it probably exaggerates differences between layers. The slab's free faces can set its gap. The melt's height is fixed by an assumed volume for each oxide, which the added thickness mostly repeats.", "note": "This is one small glass. Its step scatters from glass to glass by 0.6 to 1.2 V, depending on the layer, so only the mean of many is a prediction. A state's shares are of its weight inside VASP's PAW spheres, and another division would give other shares.", "zero_of_the_shifts": "The blank only adds HfO₂ to HfO₂, which should shift nothing, yet its vacuum step lies 0.26 ± 0.05 V from that of the stack with no layer, for an unknown cause. So the zero of these shifts is unsure by about that much, and those from the blank were mostly more negative than the measured ones.", "threshold_shift_of_all_cells_V": {"mean": -0.688, "standard_error": 0.084, "cells": 128, "mean_from_the_stack_with_no_layer": -0.423}, "r2SCAN": {"vacuum_step_hafnia_less_silica_eV": -0.565, "slab_gap_eV": 4.093, "highest_filled_state_shares": {"O": 0.9, "Si": 0.01, "Hf": 0.08, "Yb": 0.02, "Ba": 0.0}, "lowest_empty_state_shares": {"O": 0.55, "Si": 0.38, "Hf": 0.01, "Yb": 0.02, "Ba": 0.03}, "threshold_shift_V": -0.403, "largest_force_left_eV_per_angstrom": 0.217, "dopants": {"Ba": {"effective_coordination_number": 5.06, "oxygen_bond_angstrom": 2.7, "share_of_its_oxygens_on_Si": 0.6, "share_of_its_oxygens_on_Hf": 0.5}, "Yb": {"effective_coordination_number": 5.08, "oxygen_bond_angstrom": 2.198, "share_of_its_oxygens_on_Si": 0.34, "share_of_its_oxygens_on_Hf": 0.72}}, "Si_O_Si_bridges": 42, "oxygens_on_one_Si": 12, "O_O_bonds": 0}, "structure_from_the_learned_potentials": {"cell_angstrom": [10.5, 10.5, 29.0], "elements": "O O O Si O O Si O O Si Si Si O O Si Si O Si O Si O Si Si Si O O Si O Si O O O Si Si O O Si O O Si O O Si O O O O O O O O O O Si O Si Si O O Si O O O O O O O O Si O O O O Hf Hf O O O O O O O O Hf Hf O O Hf O O O Hf O O O O Hf Hf O O O O Hf O Hf O O O Hf O Hf Hf O O O O O Hf Hf Hf O O O Hf Hf O O Hf O Hf O O O Hf O Hf O O O O Hf O Hf O Yb Ba O Yb O Yb O O Yb Yb O O O O Yb Ba O O O", "tags": "0110111100111100010000100000110111010111101111010000110011100111100010102121122122212112121111111122221112222122121112211221221112222211211222111111111111111111111", "positions_angstrom": [[9.99, 1.163, 5.247], [4.36, 0.31, 10.343], [5.197, 10.349, 12.874], [6.334, 0.602, 7.037], [10.256, 8.149, 9.23], [8.953, 7.293, 11.608], [10.427, 4.146, 13.578], [9.347, 7.575, 14.754], [8.33, 4.993, 7.74], [7.31, 4.896, 9.004], [9.603, 2.729, 9.062], [3.633, 7.678, 9.133], [8.58, 9.557, 10.461], [0.977, 3.408, 12.544], [10.016, 8.405, 7.628], [2.273, 7.023, 6.857], [2.165, 5.665, 5.959], [5.95, 7.134, 10.796], [5.89, 4.426, 8.324], [10.462, 2.546, 6.037], [2.137, 4.033, 8.029], [7.879, 7.685, 5.814], [2.54, 5.357, 14.176], [8.198, 4.75, 6.123], [9.816, 9.944, 7.127], [5.176, 10.099, 6.485], [4.969, 8.501, 6.707], [7.59, 0.715, 6.019], [2.82, 3.138, 16.446], [6.929, 6.252, 9.777], [8.616, 7.689, 7.252], [2.79, 4.244, 15.293], [2.567, 3.338, 12.219], [9.69, 8.415, 10.748], [2.608, 6.528, 8.382], [8.285, 3.688, 9.657], [9.007, 10.452, 5.802], [3.407, 2.255, 13.049], [2.398, 1.398, 8.949], [7.832, 0.282, 9.776], [10.184, 0.707, 12.868], [3.49, 7.952, 6.263], [5.516, 10.243, 11.304], [6.792, 0.757, 10.968], [9.01, 1.32, 9.514], [5.465, 4.924, 16.708], [8.546, 9.016, 5.05], [10.062, 3.08, 14.689], [6.987, 0.029, 8.402], [0.841, 7.789, 6.907], [8.214, 6.169, 5.28], [1.482, 3.083, 5.676], [4.356, 6.922, 10.381], [2.811, 0.14, 9.932], [6.249, 7.796, 5.969], [5.566, 3.624, 6.925], [1.968, 2.977, 9.283], [6.047, 8.766, 10.862], [2.85, 3.367, 10.61], [2.477, 4.132, 6.444], [10.492, 2.224, 7.619], [4.347, 9.522, 15.84], [1.9, 0.39, 11.242], [0.405, 8.906, 11.742], [3.091, 6.769, 14.703], [5.664, 2.043, 7.237], [4.088, 3.887, 6.296], [4.992, 8.235, 8.296], [0.922, 10.302, 12.402], [6.736, 4.058, 5.876], [3.182, 4.814, 12.78], [9.41, 3.754, 5.693], [3.519, 0.296, 21.936], [8.354, 0.211, 19.698], [2.106, 5.552, 22.421], [2.678, 3.827, 17.978], [2.458, 9.039, 20.349], [8.727, 2.054, 23.9], [8.729, 9.05, 23.901], [2.441, 5.422, 20.235], [0.991, 0.303, 22.135], [6.242, 3.804, 22.136], [0.669, 9.053, 23.947], [6.528, 5.733, 18.216], [10.023, 0.302, 23.528], [7.471, 1.997, 20.358], [0.734, 5.76, 16.66], [2.107, 9.052, 22.421], [4.132, 2.264, 16.118], [8.728, 5.554, 23.903], [6.213, 1.047, 17.184], [8.602, 3.552, 19.669], [4.619, 2.103, 19.388], [7.813, 9.76, 17.992], [7.808, 5.573, 20.126], [8.147, 7.049, 17.919], [1.14, 8.877, 18.753], [6.092, 2.895, 16.599], [8.77, 7.297, 21.943], [3.477, 9.05, 23.894], [8.771, 0.298, 21.944], [0.669, 2.053, 23.948], [8.705, 8.776, 16.44], [4.752, 9.581, 19.101], [8.209, 6.579, 13.375], [6.243, 0.305, 22.135], [3.518, 3.8, 21.937], [0.99, 3.802, 22.133], [4.77, 7.302, 23.522], [7.419, 3.814, 18.058], [7.359, 9.054, 22.428], [2.105, 2.054, 22.42], [9.92, 9.399, 19.699], [5.917, 2.053, 23.949], [5.06, 5.392, 19.592], [6.691, 2.661, 14.802], [1.556, 2.118, 16.43], [4.77, 0.302, 23.521], [10.023, 3.802, 23.527], [1.228, 5.624, 18.523], [2.23, 2.197, 20.316], [0.992, 7.302, 22.134], [6.244, 7.304, 22.137], [3.79, 3.83, 19.875], [4.77, 3.802, 23.522], [5.917, 5.552, 23.95], [10.461, 4.114, 19.102], [5.742, 9.661, 17.296], [0.903, 5.498, 13.966], [7.357, 2.054, 22.427], [3.476, 2.051, 23.891], [3.478, 5.554, 23.892], [0.67, 5.551, 23.947], [10.023, 7.302, 23.527], [9.049, 4.819, 13.049], [8.761, 7.491, 19.801], [3.52, 7.298, 21.936], [6.824, 8.709, 15.707], [9.224, 0.008, 15.605], [8.768, 3.801, 21.944], [7.358, 5.553, 22.429], [5.917, 9.055, 23.948], [3.511, 0.46, 19.82], [2.459, 7.361, 18.207], [5.195, 7.108, 15.596], [5.812, 4.074, 12.994], [0.434, 3.185, 9.838], [3.805, 0.485, 14.369], [6.737, 6.078, 14.614], [0.971, 2.184, 18.57], [1.982, 0.243, 18.48], [0.262, 8.679, 16.923], [0.287, 1.158, 14.931], [0.917, 7.318, 15.451], [6.342, 6.542, 12.223], [2.748, 9.065, 9.403], [5.426, 7.434, 17.748], [1.811, 10.235, 13.829], [3.995, 7.46, 19.656], [7.682, 0.584, 13.727], [0.149, 7.027, 19.411], [7.434, 8.948, 20.383], [9.499, 1.709, 18.93]]}, "structure_after_r2SCAN": {"cell_angstrom": [10.5, 10.5, 29.0], "elements": "O O O Si O O Si O O Si Si Si O O Si Si O Si O Si O Si Si Si O O Si O Si O O O Si Si O O Si O O Si O O Si O O O O O O O O O O Si O Si Si O O Si O O O O O O O O Si O O O O Hf Hf O O O O O O O O Hf Hf O O Hf O O O Hf O O O O Hf Hf O O O O Hf O Hf O O O Hf O Hf Hf O O O O O Hf Hf Hf O O O Hf Hf O O Hf O Hf O O O Hf O Hf O O O O Hf O Hf O Yb Ba O Yb O Yb O O Yb Yb O O O O Yb Ba O O O", "tags": "0110111100111100010000100000110111010111101111010000110011100111100010102121122122212112121111111122221112222122121112211221221112222211211222111111111111111111111", "positions_angstrom": [[9.99, 1.163, 5.247], [4.335, 0.281, 10.214], [5.124, 10.132, 12.74], [6.334, 0.602, 7.037], [10.244, 8.126, 9.205], [8.904, 7.233, 11.518], [10.644, 3.971, 13.397], [9.57, 7.24, 14.569], [8.33, 4.993, 7.74], [7.31, 4.896, 9.004], [9.616, 2.713, 9.077], [3.638, 7.66, 9.134], [8.612, 9.564, 10.48], [1.224, 3.098, 12.493], [10.016, 8.405, 7.628], [2.273, 7.023, 6.857], [2.165, 5.665, 5.959], [5.937, 7.13, 10.864], [5.89, 4.426, 8.324], [10.462, 2.546, 6.037], [2.137, 4.033, 8.029], [7.879, 7.685, 5.814], [2.784, 5.074, 13.942], [8.198, 4.75, 6.123], [9.816, 9.944, 7.127], [5.176, 10.099, 6.485], [4.969, 8.501, 6.707], [7.59, 0.715, 6.019], [3.018, 2.806, 16.16], [6.888, 6.169, 9.872], [8.616, 7.689, 7.252], [2.918, 3.935, 15.05], [2.8, 3.066, 12.08], [9.68, 8.359, 10.718], [2.608, 6.528, 8.382], [8.287, 3.681, 9.652], [9.007, 10.452, 5.802], [3.677, 1.973, 12.83], [2.34, 1.321, 8.801], [7.83, 0.267, 9.781], [10.14, 0.581, 12.74], [3.49, 7.952, 6.263], [5.468, 10.192, 11.188], [6.751, 0.741, 10.939], [8.995, 1.313, 9.496], [5.664, 4.489, 16.41], [8.546, 9.016, 5.05], [10.223, 3.036, 14.607], [6.987, 0.029, 8.402], [0.841, 7.789, 6.907], [8.214, 6.169, 5.28], [1.482, 3.083, 5.676], [4.344, 6.937, 10.41], [2.777, 0.101, 9.818], [6.249, 7.796, 5.969], [5.566, 3.624, 6.925], [1.971, 2.898, 9.21], [6.086, 8.754, 10.721], [2.969, 3.182, 10.464], [2.477, 4.132, 6.444], [10.492, 2.224, 7.619], [4.482, 9.151, 15.565], [1.84, 0.341, 11.106], [0.432, 8.786, 11.678], [3.346, 6.459, 14.511], [5.664, 2.043, 7.237], [4.088, 3.887, 6.296], [4.992, 8.235, 8.296], [0.916, 10.214, 12.291], [6.736, 4.058, 5.876], [3.47, 4.534, 12.579], [9.41, 3.754, 5.693], [3.753, -0.188, 21.602], [8.567, -0.252, 19.409], [2.341, 5.068, 22.087], [2.863, 3.426, 17.698], [2.69, 8.568, 20.03], [8.962, 1.57, 23.567], [8.964, 8.566, 23.568], [2.669, 4.964, 19.916], [1.226, -0.181, 21.802], [6.477, 3.32, 21.802], [0.904, 8.57, 23.614], [6.747, 5.278, 17.911], [10.258, -0.182, 23.194], [7.694, 1.528, 20.031], [0.865, 5.402, 16.412], [2.342, 8.568, 22.087], [4.342, 1.96, 15.824], [8.963, 5.07, 23.569], [6.396, 0.585, 16.577], [8.814, 3.076, 19.327], [4.803, 1.645, 19.038], [7.92, 9.388, 17.713], [8.028, 5.086, 19.789], [8.341, 6.65, 17.639], [1.334, 8.419, 18.498], [6.348, 2.492, 16.201], [9.005, 6.813, 21.61], [3.712, 8.566, 23.56], [9.006, -0.186, 21.611], [0.903, 1.569, 23.615], [8.906, 8.398, 16.245], [4.943, 9.153, 18.743], [8.38, 6.317, 13.258], [6.478, -0.179, 21.802], [3.752, 3.316, 21.604], [1.224, 3.318, 21.799], [5.005, 6.818, 23.189], [7.64, 3.358, 17.708], [7.593, 8.57, 22.095], [2.34, 1.57, 22.086], [10.104, 8.92, 19.388], [6.151, 1.569, 23.615], [5.279, 4.924, 19.266], [6.905, 2.282, 14.39], [1.799, 1.722, 16.109], [5.005, -0.182, 23.187], [10.258, 3.318, 23.193], [1.418, 5.163, 18.232], [2.453, 1.73, 19.998], [1.227, 6.818, 21.801], [6.478, 6.82, 21.804], [4.009, 3.378, 19.56], [5.005, 3.318, 23.188], [6.152, 5.068, 23.616], [10.665, 3.65, 18.794], [5.9, 9.225, 16.949], [1.164, 5.304, 13.697], [7.592, 1.57, 22.094], [3.71, 1.567, 23.557], [3.712, 5.07, 23.559], [0.905, 5.067, 23.614], [10.257, 6.818, 23.193], [9.332, 4.657, 12.727], [8.981, 7.016, 19.514], [3.754, 6.814, 21.602], [7.033, 8.239, 15.394], [9.332, -0.34, 15.44], [9.002, 3.317, 21.611], [7.592, 5.069, 22.096], [6.152, 8.571, 23.615], [3.714, 0.002, 19.501], [2.634, 6.921, 17.889], [5.472, 6.608, 15.274], [6.2, 3.665, 12.536], [0.464, 3.15, 9.834], [3.827, 0.257, 14.297], [7.027, 5.481, 14.388], [1.195, 1.729, 18.272], [2.172, -0.218, 18.195], [0.421, 8.327, 16.698], [0.238, 1.016, 14.761], [1.175, 6.995, 15.258], [6.324, 6.626, 12.327], [2.718, 9.025, 9.328], [5.642, 6.976, 17.44], [1.812, 10.143, 13.687], [4.209, 7.006, 19.296], [7.646, -0.096, 13.618], [0.365, 6.569, 19.131], [7.659, 8.47, 20.069], [9.725, 1.237, 18.628]]}, "run_times": ["melt and quench of 2 cells with the learned potential PET-MAD, 64 runs (163 atoms): 3,443 to 9,035 s each on 4 vCPUs (AMD EPYC, Intel Xeon).", "r²SCAN relaxation in VASP, 128 runs (163 atoms): 1,469 to 5,126 s each on 16 vCPUs (AMD EPYC, Intel Xeon).", "HSE06 single point in VASP, 4 runs (163 atoms): 1,320 to 2,649 s each on 16 vCPUs (AMD EPYC, Intel Xeon)."]}